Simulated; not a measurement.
{"formula": "TiSn2", "space_group": "Fddd", "property": "orbital make-up of the electronic states", "method": {"name": "r²SCAN, with Löwdin's projections of the states", "program": "our DFT code", "known_error": "In our tests on 61 crystals, our DFT code and VASP agreed within 0.05 eV on a centre and 1 point on a share nine times in ten, but another choice of orbitals often changes a share by 10 to 60% of itself, and typically moves a centre by 0.1 eV, or by 0.3 for an early metal's d and 0.7 for a metal's p."}, "notes": ["Our DFT code projects the states on free atoms' orbitals, made orthogonal by Löwdin's method, and our own script averages over energy, so counts and shares are approximate.", "A shell's centre is the mean energy of the middle 80% of its filled states, over all its element's atoms, and its marks are the means around their 10% and 90% points. Its count includes its share of the bonds, so a formally empty shell has one too.", "Energies are from the Fermi level, and states are counted down to −17 eV. A shell may have gaps between its marks, so its centre is a mean and needn't be a level. Weight in a distant band can pull a mark far out, and the centre too.", "Densities of states are of both spins, and are converged to about 5%, except beside narrow peaks and in dips. Those at the Fermi level are averaged over about 0.1 eV, so beside a steep edge they take in its tail.", "The rest of the states lies in shells that aren't named, such as most elements' outer s, or in no orbital, as between the atoms. Most metals' empty p shells aren't projected on, so their neighbours' counts and shares take in part of that weight.", "These states are calculated without spin–orbit coupling, which would split Sn 5p.", "The remaining notes are on the crystal's structure and ground state.", "r²SCAN puts grey tin, the reference for Sn, about 0.1 eV per atom too far below white tin, the metal (against the real difference in Mehl et al., arXiv:2010.07168). So a metal's formation energy can be about 0.1 eV too high for each Sn atom, as our fit to measured intermetallics also finds, with a wide scatter. That changes its energy above the hull only where elemental Sn is a competing phase."], "caution": "The crystal's structure or ground state is in some doubt; see the notes after the results.", "values": {"filled_shells": {"Ti 3d": {"electrons_per_atom": 3.0, "centre_eV": -1.31, "lower_mark_eV": -4.4, "upper_mark_eV": -0.2}, "Sn 5s": {"electrons_per_atom": 1.5, "centre_eV": -7.07, "lower_mark_eV": -9.7, "upper_mark_eV": -3.0}, "Sn 5p": {"electrons_per_atom": 2.6, "centre_eV": -2.82, "lower_mark_eV": -7.4, "upper_mark_eV": -0.7}}, "states_at_the_fermi_level_per_eV_per_atom": 0.67, "mean_states_per_eV_per_atom_in_ranges_from_the_fermi_level": {"−1.5 to 0 eV": 0.75, "−0.3 to 0 eV": 0.82, "0 to 0.3 eV": 0.49, "0 to 1.5 eV": 0.59}, "shares_at_the_fermi_level_percent": {"Ti 3d": 61, "Sn 5p": 33, "Sn 5s": 3, "the rest": 3}, "states_at_the_fermi_level_per_eV_per_atom_of_its_element": {"Ti 3d": 1.23, "Sn 5s": 0.031, "Sn 5p": 0.33}}, "structure": {"origin_choice": 2, "cell": {"a": 5.68, "b": 9.809, "c": 19.318}, "sites": [["Ti", "16g", 0.125, 0.125, 0.2531], ["Sn", "16f", 0.125, 0.2924, 0.125], ["Sn", "16g", 0.125, 0.125, 0.5313]], "relaxed_in": "r²SCAN", "starting_structure": "a calculated one from the Alexandria database"}, "ground_state": {"method": "r²SCAN", "program": "our DFT code", "energy_above_hull_meV_per_atom": 42, "magnetic_order": "none"}, "notes_on_the_results": {"notes": ["Within 1.5 eV of the Fermi level the density of states, per eV and atom and averaged over about 0.1 eV, is highest (0.95) at −0.35 eV. It stays above half of that from −2.83 to +0.13 eV, which reaches beyond those 1.5 eV. Within 1.5 eV of the Fermi level it is lowest (0.41) at +0.25 eV.", "The remaining notes are on the crystal's structure and ground state.", "Only estimates put some other structures of this formula higher, so one may still be lower. They rest partly on a stored DFT result in our DFT code's r²SCAN+rVV10, shifted by a fit to the scale of our DFT code's r²SCAN, and partly on structures that a learned potential relaxed, and DFT didn't."]}, "run_times": {"this_property": ["Our DFT code, r²SCAN single point with density of states (12 atoms, 8×8×8 k-mesh, 14×14×14 k-mesh for the density of states): 67 s on 16 vCPUs (AMD EPYC)."]}}